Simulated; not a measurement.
{"material": "amorphous SiO₂/largely crystalline HfO₂ with an oxide layer of 75% Ge and 25% Be", "family": "dipole layers between amorphous silica and largely crystalline hafnia", "design": {"dopant": "Ge", "codopant": "Be", "share": 25}, "added_cations_1e14_per_cm2": {"Be": 1.81, "Ge": 5.44}, "method": "Learned potentials made this structure. NEP89 quenched the two films, and PET-MAD relaxed them, and then, with every mass set to 25 u, melted the middle of the stack at 5000 K, held it at 3200 K for 4.5 ps, cooled it to 1400 K in 9 ps and then to 100 K, and relaxed it. r²SCAN at 500 eV (PAW, Γ point, dipole correction) then relaxed it for up to 12 steps, towards 0.12 eV/Å. Atoms tagged 0 stayed where the potentials put them, and those tagged 2 moved as one body. The undoped stacks' and crystalline oxides' values were calculated beforehand in the DFT code, with the same PAW files. A threshold shift is the vacuum step of a blank, which is the same stack with a layer of HfO₂, less this stack's.", "check_against_measurements": "This method missed its check: for six elements, differences between mean shifts were 0.32 V off, where 0.25 was allowed and predicting no change gives 0.44. That supports a large change's direction, and not its size. The other quantities are unchecked. No measured shift was compared for Be. No measured shift was compared for Ge.", "limits": "There is no silicon channel, gate metal or fixed charge, and the layer was put at the interface by hand. The potentials have no explicit long-range electrostatics. PET-MAD's energies favour large dipoles more than r²SCAN's do, so it probably exaggerates differences between layers. The slab's free faces can set its gap. The melt's height is fixed by an assumed volume for each oxide, which the added thickness mostly repeats.", "note": "This is one small glass. Its step scatters from glass to glass by 0.6 to 1.2 V, depending on the layer, so only the mean of many is a prediction. A state's shares are as the DFT code divides it among the atoms, and another division would give other shares.", "zero_of_the_shifts": "The blank only adds HfO₂ to HfO₂, which should shift nothing, yet its vacuum step lies 0.26 ± 0.05 V from that of the stack with no layer, for an unknown cause. So the zero of these shifts is unsure by about that much, and those from the blank were mostly more negative than the measured ones. This layer's mean shift is negative from the blank and positive from the stack with no layer, so the calculation doesn't show which way it moves a threshold.", "threshold_shift_of_all_cells_V": {"mean": -0.013, "standard_error": 0.083, "cells": 125, "mean_from_the_stack_with_no_layer": 0.26}, "r2SCAN": {"vacuum_step_hafnia_less_silica_eV": -2.847, "slab_gap_eV": 3.461, "highest_filled_state_shares": {"O": 0.95, "Si": 0.01, "Hf": 0.01, "Be": 0.02, "Ge": 0.01}, "lowest_empty_state_shares": {"O": 0.46, "Si": 0.0, "Hf": 0.47, "Be": 0.0, "Ge": 0.07}, "threshold_shift_V": 1.756, "largest_force_left_eV_per_angstrom": 0.093, "dopants": {"Be": {"effective_coordination_number": 3.25, "oxygen_bond_angstrom": 1.59, "share_of_its_oxygens_on_Si": 0.0, "share_of_its_oxygens_on_Hf": 0.71}, "Ge": {"effective_coordination_number": 3.94, "oxygen_bond_angstrom": 1.765, "share_of_its_oxygens_on_Si": 0.16, "share_of_its_oxygens_on_Hf": 0.58}}, "Si_O_Si_bridges": 46, "oxygens_on_one_Si": 4, "O_O_bonds": 0}, "structure_from_the_learned_potentials": {"cell_angstrom": [10.5, 10.5, 29.0], "elements": "O O O Si O O Si Si O O O O O O Si O O Si Si O O O Si O O Si Si Si Si O O O Si Si O O O O O O O O O Si O Si O O O O O O Si Si Si O Si O Si O Si O O Si O Si Si O O O O O O O Hf Hf O O O Hf O O O Hf O Hf Hf O O O O Hf O Hf O O Hf O Hf O Hf O O Hf O Hf O O O O O O Hf O O O O Hf Hf Hf O O O O O Hf O Hf O O O Hf Hf Hf O O Hf O Hf O O O O O O Be O O Ge O O O O Be O O O O Ge O Ge O Ge Ge O Ge", "tags": "0101010001001100011110011111000000101000011100110011001110000000111100112121111221111222211111112111122221221222211122112221111212112112212211211111111111111111111111", "positions_angstrom": [[1.491, 1.993, 8.821], [2.212, 4.236, 10.186], [9.067, 2.102, 5.315], [2.928, 9.898, 13.69], [9.126, 8.83, 7.473], [2.388, 5.998, 12.151], [10.117, 4.784, 8.197], [3.852, 3.66, 6.484], [1.049, 8.034, 7.539], [5.392, 8.267, 10.044], [8.272, 7.332, 5.472], [5.706, 0.946, 8.042], [7.246, 1.953, 9.958], [0.417, 10.041, 9.175], [5.2, 6.271, 7.098], [8.322, 10.027, 5.277], [3.523, 3.583, 8.044], [0.671, 1.001, 9.825], [1.972, 4.464, 11.781], [0.404, 4.34, 12.17], [9.7, 8.689, 14.989], [2.605, 4.09, 5.572], [10.39, 8.672, 8.475], [2.666, 3.169, 12.498], [8.957, 6.067, 11.63], [8.47, 1.978, 11.034], [6.686, 9.063, 10.6], [9.577, 4.625, 11.316], [1.323, 4.971, 5.946], [8.034, 4.657, 5.669], [4.728, 7.453, 6.093], [4.507, 6.543, 8.546], [7.152, 0.854, 8.793], [3.943, 8.838, 6.388], [2.739, 7.805, 10.262], [4.949, 4.838, 6.394], [10.002, 4.652, 9.76], [9.481, 3.463, 7.493], [6.614, 1.457, 5.596], [8.233, 0.871, 7.574], [0.058, 4.29, 5.207], [7.349, 9.875, 9.383], [2.728, 4.248, 15.888], [4.014, 7.922, 9.243], [1.112, 4.947, 7.574], [1.286, 8.006, 5.927], [9.767, 1.705, 10.127], [3.629, 2.065, 10.353], [4.82, 10.1, 5.962], [6.773, 6.34, 7.36], [8.502, 3.477, 11.648], [9.881, 7.623, 9.575], [9.26, 3.594, 5.876], [5.319, 1.043, 6.452], [2.739, 2.971, 9.299], [2.673, 8.584, 12.773], [2.856, 1.704, 11.763], [9.29, 6.03, 7.557], [9.034, 8.709, 5.848], [0.013, 8.662, 5.199], [8.076, 6.075, 6.476], [2.578, 8.879, 5.538], [1.52, 6.485, 5.449], [8.101, 0.973, 5.951], [5.975, 10.084, 11.623], [2.022, 7.552, 11.73], [9.427, 7.528, 11.115], [0.392, 7.822, 11.822], [3.565, 8.89, 7.968], [4.25, 2.17, 6.056], [1.472, 0.974, 11.245], [8.403, 0.84, 12.172], [6.966, 5.449, 23.095], [7.72, 3.421, 15.038], [4.254, 5.686, 23.195], [4.509, 9.044, 19.552], [0.054, 3.565, 18.879], [7.226, 8.677, 16.433], [7.73, 6.552, 14.558], [4.37, 1.783, 23.234], [8.278, 0.334, 23.237], [5.379, 3.681, 19.858], [6.838, 8.953, 18.938], [9.114, 8.866, 19.27], [2.118, 8.29, 16.39], [7.035, 7.376, 22.409], [1.471, 3.642, 21.626], [5.332, 7.399, 23.628], [0.051, 3.566, 23.214], [0.26, 10.298, 19.902], [2.598, 0.966, 19.723], [0.333, 10.01, 16.01], [7.262, 5.326, 17.023], [1.155, 4.306, 17.281], [8.376, 1.405, 20.807], [3.479, 0.64, 12.792], [9.628, 9.156, 23.03], [2.506, 6.679, 20.18], [3.887, 5.368, 19.483], [7.125, 9.297, 13.82], [9.881, 1.559, 19.139], [8.094, 8.134, 23.801], [8.381, 6.259, 21.264], [9.244, 5.186, 22.789], [5.761, 2.033, 21.801], [4.277, 1.979, 19.621], [2.784, 2.193, 22.153], [4.964, 5.473, 21.38], [0.787, 0.847, 17.694], [2.399, 5.099, 22.632], [3.048, 0.075, 23.394], [8.553, 9.09, 21.32], [6.456, 3.955, 21.647], [6.159, 1.713, 13.473], [3.349, 9.42, 21.16], [2.775, 3.712, 19.907], [10.327, 6.846, 23.275], [4.243, 9.013, 22.864], [6.558, 7.314, 17.767], [6.649, 0.13, 17.517], [4.701, 3.733, 23.709], [5.562, 0.094, 23.355], [8.089, 3.373, 22.693], [5.361, 4.733, 15.007], [0.035, 7.369, 19.934], [9.471, 5.532, 19.48], [8.286, 6.982, 18.692], [9.455, 1.878, 22.571], [4.907, 4.693, 17.733], [0.276, 0.428, 23.182], [7.76, 4.236, 19.829], [6.693, 3.658, 18.213], [6.898, 0.193, 21.729], [1.454, 7.495, 18.336], [5.516, 1.937, 17.99], [2.947, 7.426, 23.09], [1.757, 0.297, 21.661], [5.037, 7.11, 19.115], [1.363, 6.904, 21.883], [5.868, 8.847, 21.461], [0.378, 2.0, 21.066], [0.12, 5.131, 21.186], [0.905, 8.872, 21.997], [4.811, 9.43, 17.427], [2.683, 5.848, 17.799], [6.691, 2.096, 14.791], [5.428, 0.353, 19.935], [2.565, 9.135, 18.782], [4.095, 5.237, 16.232], [0.115, 5.897, 17.77], [6.893, 1.075, 15.883], [10.395, 3.723, 15.908], [1.667, 10.332, 14.588], [1.598, 10.492, 18.857], [8.396, 2.634, 17.634], [4.71, 6.998, 16.244], [10.412, 8.733, 17.685], [4.148, 9.468, 14.721], [8.042, 8.316, 14.885], [9.603, 1.034, 15.471], [9.1, 2.583, 15.979], [8.531, 0.175, 18.355], [6.895, 0.273, 12.918], [7.048, 5.117, 15.259], [8.005, 8.332, 11.277], [3.812, 8.586, 16.172]]}, "structure_after_r2SCAN": {"cell_angstrom": [10.5, 10.5, 29.0], "elements": "O O O Si O O Si Si O O O O O O Si O O Si Si O O O Si O O Si Si Si Si O O O Si Si O O O O O O O O O Si O Si O O O O O O Si Si Si O Si O Si O Si O O Si O Si Si O O O O O O O Hf Hf O O O Hf O O O Hf O Hf Hf O O O O Hf O Hf O O Hf O Hf O Hf O O Hf O Hf O O O O O O Hf O O O O Hf Hf Hf O O O O O Hf O Hf O O O Hf Hf Hf O O Hf O Hf O O O O O O Be O O Ge O O O O Be O O O O Ge O Ge O Ge Ge O Ge", "tags": "0101010001001100011110011111000000101000011100110011001110000000111100112121111221111222211111112111122221221222211122112221111212112112212211211111111111111111111111", "positions_angstrom": [[1.491, 1.993, 8.821], [2.22, 4.242, 10.188], [9.067, 2.102, 5.315], [3.028, 9.944, 13.741], [9.126, 8.83, 7.473], [2.394, 6.024, 12.152], [10.117, 4.784, 8.197], [3.852, 3.66, 6.484], [1.049, 8.034, 7.539], [5.403, 8.306, 10.073], [8.272, 7.332, 5.472], [5.706, 0.946, 8.042], [7.254, 1.976, 9.944], [0.411, 10.044, 9.185], [5.2, 6.271, 7.098], [8.322, 10.027, 5.277], [3.523, 3.583, 8.044], [0.679, 1.004, 9.829], [1.989, 4.481, 11.78], [0.423, 4.345, 12.174], [9.908, 8.935, 15.226], [2.605, 4.09, 5.572], [10.39, 8.672, 8.475], [2.682, 3.182, 12.5], [9.008, 6.098, 11.67], [8.481, 2.018, 11.012], [6.698, 9.082, 10.667], [9.601, 4.653, 11.318], [1.323, 4.971, 5.946], [8.034, 4.657, 5.669], [4.728, 7.453, 6.093], [4.507, 6.543, 8.546], [7.152, 0.854, 8.793], [3.943, 8.838, 6.388], [2.784, 7.852, 10.308], [4.949, 4.838, 6.394], [10.015, 4.681, 9.765], [9.481, 3.463, 7.493], [6.614, 1.457, 5.596], [8.233, 0.871, 7.574], [0.058, 4.29, 5.207], [7.353, 9.912, 9.458], [2.932, 4.55, 16.097], [4.037, 7.936, 9.249], [1.112, 4.947, 7.574], [1.286, 8.006, 5.927], [9.787, 1.731, 10.133], [3.637, 2.074, 10.35], [4.82, 10.1, 5.962], [6.773, 6.34, 7.36], [8.51, 3.514, 11.628], [9.894, 7.637, 9.596], [9.26, 3.594, 5.876], [5.319, 1.043, 6.452], [2.738, 2.974, 9.296], [2.678, 8.621, 12.86], [2.872, 1.717, 11.762], [9.29, 6.03, 7.557], [9.034, 8.709, 5.848], [0.013, 8.662, 5.199], [8.076, 6.075, 6.476], [2.578, 8.879, 5.538], [1.52, 6.485, 5.449], [8.101, 0.973, 5.951], [6.015, 10.058, 11.766], [2.056, 7.594, 11.768], [9.458, 7.56, 11.138], [0.425, 7.875, 11.842], [3.565, 8.89, 7.968], [4.25, 2.17, 6.056], [1.493, 0.976, 11.248], [8.426, 0.893, 12.166], [7.227, 5.747, 23.318], [7.892, 3.637, 15.193], [4.515, 5.984, 23.418], [4.75, 9.346, 19.75], [0.308, 3.861, 19.072], [7.454, 8.93, 16.625], [7.982, 6.773, 14.763], [4.631, 2.082, 23.457], [8.539, 0.633, 23.46], [5.642, 3.971, 20.083], [7.044, 9.243, 19.117], [9.355, 9.143, 19.485], [2.359, 8.571, 16.63], [7.296, 7.675, 22.632], [1.733, 3.94, 21.849], [5.593, 7.697, 23.851], [0.313, 3.865, 23.437], [0.526, 10.598, 20.131], [2.852, 1.27, 19.934], [0.57, 10.252, 16.201], [7.488, 5.578, 17.21], [1.33, 4.619, 17.437], [8.631, 1.702, 21.041], [3.532, 0.663, 12.788], [9.889, 9.455, 23.253], [2.76, 6.986, 20.407], [4.126, 5.668, 19.696], [7.338, 9.433, 13.959], [10.154, 1.84, 19.339], [8.355, 8.433, 24.024], [8.642, 6.558, 21.487], [9.505, 5.484, 23.012], [6.022, 2.331, 22.024], [4.534, 2.281, 19.834], [3.045, 2.491, 22.376], [5.225, 5.772, 21.603], [1.038, 1.119, 17.913], [2.661, 5.397, 22.855], [3.31, 0.374, 23.617], [8.814, 9.388, 21.543], [6.717, 4.253, 21.87], [6.296, 1.764, 13.653], [3.616, 9.728, 21.385], [3.044, 4.009, 20.159], [10.588, 7.144, 23.498], [4.504, 9.311, 23.087], [6.784, 7.588, 17.967], [6.898, 0.421, 17.713], [4.962, 4.032, 23.932], [5.823, 0.392, 23.578], [8.35, 3.672, 22.916], [5.567, 5.003, 15.222], [0.272, 7.662, 20.157], [9.714, 5.83, 19.696], [8.51, 7.269, 18.912], [9.716, 2.176, 22.794], [5.124, 4.957, 17.951], [0.537, 0.727, 23.405], [8.019, 4.531, 20.046], [6.938, 3.947, 18.428], [7.159, 0.492, 21.952], [1.704, 7.789, 18.56], [5.776, 2.216, 18.206], [3.208, 7.725, 23.313], [2.018, 0.595, 21.884], [5.273, 7.407, 19.336], [1.625, 7.202, 22.106], [6.13, 9.146, 21.684], [0.632, 2.307, 21.287], [0.374, 5.421, 21.401], [1.167, 9.171, 22.22], [5.026, 9.738, 17.574], [2.907, 6.128, 18.036], [6.904, 2.243, 14.909], [5.672, 0.647, 20.169], [2.805, 9.43, 19.014], [4.32, 5.513, 16.444], [0.338, 6.215, 17.984], [7.196, 1.331, 16.073], [10.527, 4.017, 16.122], [1.845, 10.458, 14.712], [1.851, 10.782, 19.08], [8.615, 2.912, 17.843], [4.942, 7.27, 16.483], [10.647, 9.028, 17.915], [4.291, 9.526, 14.744], [8.258, 8.538, 15.076], [9.879, 1.304, 15.685], [9.268, 2.825, 16.163], [8.771, 0.463, 18.593], [6.97, 0.338, 12.986], [7.263, 5.348, 15.442], [8.033, 8.355, 11.321], [4.045, 8.851, 16.323]]}, "run_times": ["melt and quench of 2 cells with the learned potential PET-MAD, 64 runs (166 atoms): 2,776 to 7,722 s each on 4 vCPUs (AMD EPYC, Intel Xeon).", "r²SCAN relaxation, 128 runs (166 atoms): 108 to 814 s each on 16 vCPUs (AMD EPYC, Intel Xeon).", "HSE06 single point, 4 runs (166 atoms): 473 to 689 s each on 16 vCPUs (AMD EPYC)."]}